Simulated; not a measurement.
{"step": "HF* → F* + H*", "face": "RhAl(110)", "about": "Part of a network of reactions for the thermal atomic layer deposition of RhAl on itself. The slab was cut from the crystal at rev-vdW-DF2's lattice (a = 2.990 Å), and is 6.4 Å thick, with its lowest 50% of atoms held and Al and Rh outermost. In rev-vdW-DF2 it had the lowest surface energy of 8 endings of 5 low-index faces that aren't polar, each in its smallest cell, at chemical potentials midway between those of the film's equilibria with its two neighbouring solids. In rev-vdW-DF2's tests of this slab with Cl, CO and an adatom, a finer k-mesh than the energies' moved an energy of adsorption by up to 0.04 eV (2.3%), a wider cell (where the site was the same) by 0.009 eV (0.5%), and more held layers by 0.06 eV (3.7%), where the percentages are of those energies' mean size.", "method": "Plane-wave PAW DFT in our DFT code. rev-vdW-DF2 made the structures and vibrations, from starts that learned potentials proposed, and r²SCAN+rVV10, optB88-vdW and RPBE are single points on those structures. optB88-vdW is close kin to rev-vdW-DF2, so their agreement shows little, and RPBE has no dispersion, so it binds large fragments too weakly. A star marks what is adsorbed. Each fragment is alone in its cell on a clean face, where a film that grows is crowded and rough. Energies are electronic, with no zero-point energy unless they say so. The slab is Al32Rh32, with its lowest 32 atoms held, in a cell of 1.01 nm² by 22.5 Å, with a dipole correction. Its k-mesh is 2×2 shifted for structures and 3×3 for energies, which are extrapolated from a Gaussian smearing of 0.2 eV. Each energy had a search for lower electronic states. rev-vdW-DF2's also tested for a magnet, and the other methods have spin only where it found one. Wavenumbers are with the slab held still, so by the reduced mass the stretch of a bond to one of its atoms is too low, by up to about half where that atom is much the lighter. Reactants and products are each at their lowest found, and apart, from runs that aren't among those timed here. Free molecules and solids were relaxed in rev-vdW-DF2 too, in cells and meshes of their own, and each method has one cutoff for them and the slab. Atoms count as bonded within 1.22 times the sum of their covalent radii plus 0.1 Å, and hollows of different stacking aren't told apart.", "search": "The learned potential PET-MAD began 18 scans and 40 guesses with the bonds half made, and refined the lowest, which it also tried at 24 other places. Another learned potential climbed from 32 copies of the lowest tops. DFT tried 2 of the lowest paths, and a lower one may exist. Moves between sites and conformers are taken to be faster than the step. One calculator jumped between all these structures, which is the likely cause of any warning on its trajectory's energy.", "known_errors": ["Against 15 barriers of small molecules on Ru, Rh, Ir and NiAl, derived from measurements (three are those of functionals that match molecular beams, one of them RPBE), the mean absolute error was 0.41 eV (46% of the mean size) in rev-vdW-DF2, 0.50 (55%) in r²SCAN+rVV10, 0.35 (39%) in optB88-vdW and 0.16 (18%) in RPBE. On average rev-vdW-DF2 put the 7 from the gas 0.56 eV (77%) too low, the 5 splittings on the surface 0.29 eV (31%) too low and the 3 recombinations 0.28 eV (22%) too high. In rev-vdW-DF2, 29 differences between them of over 0.2 eV (0.87 on average) were 58% off, and 86% had the right sign. So rev-vdW-DF2 missed our pass mark (0.2 eV and 25%, with differences under 50% off and 85% right in sign). RPBE met it. Trends between faces are barely tested. No measured case had a halogen, a precursor or a large ligand, or was on Mo or a silicide.", "A random 162 steps were searched again on PET-MAD alone, about three times as hard and from another seed. In rev-vdW-DF2 its top was over 0.1 eV lower (about 14% of a typical barrier) in 24, and that much higher in 11. Only 10 of the lower ones were converged saddles that lead to the products, and those were at most 0.5 eV lower.", "As a test of the program alone, VASP made r²SCAN+rVV10 single points on the same structures for 1099 steps of smaller fragments without spin. Its barriers differed from our DFT code's by a mean 0.004 eV (0.6% of their mean size), and by at most 0.03."], "outcome": "The top is a saddle that was converged on DFT's forces, with a negative curvature along its mode. DFT relaxations from its two sides gave the structures before and after it. Those could stop at 0.05 eV/Å, so either may be a shelf and no true minimum.", "top_above_the_reactants_eV": {"rev-vdW-DF2": 0.09, "r²SCAN+rVV10": 0.1, "optB88-vdW": 0.09, "RPBE": 0.29, "range": "0.20 eV, 140% of their mean size (0.01 eV without RPBE)"}, "top_above_the_free_molecule_eV": {"rev-vdW-DF2": -0.15, "r²SCAN+rVV10": -0.17, "optB88-vdW": -0.16, "RPBE": 0.2, "range": "0.37 eV, 218% of their mean size (0.02 eV without RPBE)", "signs": "differ, but only by RPBE's"}, "reaction_energy_eV": {"rev-vdW-DF2": -1.09, "r²SCAN+rVV10": -1.22, "optB88-vdW": -1.14, "RPBE": -0.88, "range": "0.34 eV, 31% of their mean size (0.13 eV without RPBE)", "signs": "agree"}, "rates": {"about": "By transition-state theory, at kT/h over the highest in free energy of the top and the two sides, with no tunnelling, diffusion or count of equivalent paths. Where two fragments meet, a constant is per site, and is to be multiplied by both coverages. The adsorbate's atoms vibrate harmonically on a rigid slab, with imaginary modes and those under 50 cm⁻¹ raised to that, which understates the entropy of what is loosely bound.", "°C": [200, 300, 400], "forward": {"rev-vdW-DF2_zero_point_change_to_the_top_eV": -0.11, "rev-vdW-DF2_prefactor_over_the_top_at_300_°C_per_s": "2.4e+11", "log10_rate_constant_per_s": {"rev-vdW-DF2": [11.6, 11.5, 11.5], "r²SCAN+rVV10": [11.5, 11.5, 11.4], "optB88-vdW": [11.6, 11.5, 11.5], "RPBE": [9.4, 9.8, 10.0], "range": [2.2, 1.7, 1.5], "range_without_RPBE": [0.1, 0.0, 0.1]}}, "backward": {"rev-vdW-DF2_zero_point_change_to_the_top_eV": -0.03, "rev-vdW-DF2_prefactor_over_the_top_at_300_°C_per_s": "2.8e+12", "log10_rate_constant_per_s": {"rev-vdW-DF2": [0.3, 2.4, 4.0], "r²SCAN+rVV10": [-1.3, 1.2, 2.9], "optB88-vdW": [-0.4, 1.9, 3.5], "RPBE": [0.3, 2.4, 4.0], "range": [1.6, 1.2, 1.1], "range_without_RPBE": [1.6, 1.2, 1.1]}}, "from_the_gas": {"about": "Of an ideal gas that is trapped at every collision, and then either leaves or takes this step, on 15 sites a nm².", "collisions_per_site_and_s_at_10_Pa": [18000.0, 16000.0, 15000.0], "log10_chance_per_collision": {"rev-vdW-DF2": [-0.2, -0.4, -0.5], "r²SCAN+rVV10": [-0.1, -0.3, -0.5], "optB88-vdW": [-0.1, -0.3, -0.5], "RPBE": [-3.4, -3.2, -3.0], "range": [3.3, 2.9, 2.5], "range_without_RPBE": [0.1, 0.1, 0.0]}}}, "in_rev-vdW-DF2": {"apart": {"HF*": "no bond to the slab", "F*": "F to 1 Al", "H*": "H to 1 Al and 2 Rh"}, "along_the_path": {"before": {"eV_against_the_top_on_the_structures_mesh": -0.06, "parting_F1–H2_Å": 0.97, "bonded": "F to 1 Al"}, "top": {"eV_against_the_top_on_the_structures_mesh": 0.0, "parting_F1–H2_Å": 1.12, "bonded": "F to 1 Al; H to 1 Rh"}, "after": {"eV_against_the_top_on_the_structures_mesh": -1.1, "parting_F1–H2_Å": 2.89, "bonded": "F to 1 Al; H to 1 Rh"}}, "at_the_top": {"bonds_to_the_slab_Å": {"F1–Al(s)": [1.97], "H2–Rh(s)": [2.0]}, "own_bonds_Å": {"F1–H2": 1.12}, "bader_charge_e": -0.35, "bader_charges_e": {"F1": -0.79, "H2": 0.43}, "work_function_eV": {"clean": 5.05, "with_it": 5.18}, "d_band_centre_of_the_bonded_atoms_when_clean_eV": -1.61, "largest_move_of_a_slab_atom_Å": 0.19, "wavenumbers_cm-1": "554i 90 188 463 516 1265", "structure_Å": "F1 0.00 0.00 2.05; H2 -1.01 -0.01 1.55; Al(s) 0.62 -0.03 0.18; Rh(s) -2.02 -0.01 -0.18"}}, "notes": ["No barrier was sought between the gas and its adsorbed state."], "run_times": ["a search for a fragment's poses with the learned potential PET-MAD (66 atoms): 74 s on 16 vCPUs (AMD EPYC).", "a search for a step's saddles with the learned potential PET-MAD (66 atoms): 498 s on 16 vCPUs (AMD EPYC).", "rev-vdW-DF2 search for a saddle and its ends in our DFT code, with the learned potential PET-MAD choosing the steps (66 atoms): 770 s on 16 vCPUs (Intel Xeon).", "rev-vdW-DF2 relaxation of a slab in our DFT code (64 atoms): 21 s on 16 vCPUs (AMD EPYC).", "rev-vdW-DF2 single point on a slab in our DFT code, with a search for lower electronic states, 3 runs (64 to 66 atoms): 12 to 354 s each on 16 vCPUs (AMD EPYC, Intel Xeon).", "r²SCAN+rVV10 single point on a slab in our DFT code, with a search for lower electronic states, 2 runs (64 to 66 atoms): 55 to 196 s each on 16 vCPUs (AMD EPYC, Intel Xeon).", "optB88-vdW single point on a slab in our DFT code, with a search for lower electronic states, 2 runs (64 to 66 atoms): 19 to 87 s each on 16 vCPUs (AMD EPYC, Intel Xeon).", "RPBE single point on a slab in our DFT code, with a search for lower electronic states, 2 runs (64 to 66 atoms): 16 to 31 s each on 16 vCPUs (AMD EPYC).", "searches for saddles and their ends with a learned potential, and not DFT (66 atoms): 35 s on one shared H100.", "rev-vdW-DF2 force constants of an adsorbate by finite differences in our DFT code (66 atoms): 113 s on 16 vCPUs (AMD EPYC)."]}